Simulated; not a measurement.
{"series": "Knocking atoms off a monolayer of MoS₂, then modified (S replaced by 2 O: 16 in the cell, or 11.5 per nm²), along the normal", "what_changes": "the kicked atoms", "about": "These values are gathered from the members' own records, and the series may have further members that aren't given here. A pair of members is compared in the methods that have both. The methods disagree on it if two put it in opposite orders, each by more than any stated margin, and it's otherwise too close to tell if one is within that margin. Signs are counted likewise. A percentage is null where the mean size is within the margin. Agreement between methods doesn't show that they're right.", "quantities": [{"quantity": "the least kick that takes it off, in eV", "methods_and_checks": ["Molecular dynamics in r²SCAN in VASP, on few k-points, with each threshold found to within 3%. Where surfaces are compared, each has one site, chosen for its few bonds to the host, and beside a foreign atom if any is. It needn't be the easiest site. A group's atoms all get the same velocity, and the threshold for a recoil of just one of them could be quite different. A sample was searched again in other functionals. Three thresholds in r²SCAN were checked against electron-beam damage. A threshold's largest part is the energy to free an atom, which was checked by 24 elements' cohesive energies, without zero-point or spin–orbit terms. In r²SCAN those are a mean of 0.36 eV (6%) off, and the differences between elements 0.51 eV (25%), of which 94% have the right sign. The three thresholds meet the marks that were set beforehand, and those differences miss theirs, of 20%. Neither check has a surface of this sort, so it's unchecked."], "members": [{"member": "MoO from atom 16, with 5 bonds to O", "note": "MoO₂ leaves. Its own record lists doubts.", "r²SCAN": 22.9}, {"member": "MoO from atom 43, with 3 bonds to O", "note": "MoO₃ leaves. Its own record lists doubts.", "r²SCAN": 13.8}, {"member": "MoO₃ from atom 43, with 3 bonds to Mo and O", "note": "MoO₃ leaves. Its own record lists doubts.", "r²SCAN": 11.7}, {"member": "MoO₄ from atom 16, with 5 bonds to Mo and O", "note": "MoO₃ leaves. Its own record lists doubts.", "r²SCAN": 23.4}]}, {"quantity": "the frozen removal energy, in eV", "methods_and_checks": ["In VASP, on few k-points. The energy to take the kicked atoms far away with every atom frozen, theirs and the slab's, as single points on the r²SCAN structure. The slab and the free atoms are each neutral, and each the lowest that a few starting spins led to. The other methods start from r²SCAN's electronic states, and only rVV10 has long-range dispersion. Nothing relaxes, so it's more than a desorption energy. It can't be measured."], "members": [{"member": "MoO from atom 16, with 5 bonds to O", "note": "Its own record lists doubts.", "r²SCAN": 15.71, "r²SCAN+rVV10": 16.05, "PBEsol": 16.18, "RPBE": 14.0, "HSE06": 15.25}, {"member": "MoO from atom 43, with 3 bonds to O", "note": "Its own record lists doubts.", "r²SCAN": 15.95, "r²SCAN+rVV10": 16.24, "PBEsol": 16.77, "RPBE": 14.78, "HSE06": 15.39}, {"member": "MoO₃ from atom 43, with 3 bonds to Mo and O", "note": "Its own record lists doubts.", "r²SCAN": 8.87, "r²SCAN+rVV10": 9.31, "PBEsol": 8.72, "RPBE": 7.01, "HSE06": 8.48}, {"member": "MoO₄ from atom 16, with 5 bonds to Mo and O", "note": "Its own record lists doubts.", "r²SCAN": 16.03, "r²SCAN+rVV10": 16.58, "PBEsol": 16.28, "RPBE": 13.58, "HSE06": 15.51}], "agreement": {"margin": 0.1, "all methods": {"on_each_member's_sign": {"agree": 4, "disagree": 0}, "on_each_pair's_order": {"agree": 4, "disagree": 2}}, "r²SCAN+rVV10 against r²SCAN": {"on_each_member's_sign": {"agree": 4, "disagree": 0}, "on_each_pair's_order": {"agree": 5, "disagree": 0, "too_close_to_tell": 1}, "mean_difference": 0.405, "mean_absolute_difference_as_percent_of_the_mean_size": 2.9, "mean_absolute_difference_in_changes_between_members_as_percent_of_their_mean_size": 4.1}, "PBEsol against r²SCAN": {"on_each_member's_sign": {"agree": 4, "disagree": 0}, "on_each_pair's_order": {"agree": 4, "disagree": 0, "too_close_to_tell": 2}, "mean_difference": 0.348, "mean_absolute_difference_as_percent_of_the_mean_size": 3.0, "mean_absolute_difference_in_changes_between_members_as_percent_of_their_mean_size": 14.4}, "RPBE against r²SCAN": {"on_each_member's_sign": {"agree": 4, "disagree": 0}, "on_each_pair's_order": {"agree": 4, "disagree": 1, "too_close_to_tell": 1}, "mean_difference": -1.8, "mean_absolute_difference_as_percent_of_the_mean_size": 12.7, "mean_absolute_difference_in_changes_between_members_as_percent_of_their_mean_size": 18.4}, "HSE06 against r²SCAN": {"on_each_member's_sign": {"agree": 4, "disagree": 0}, "on_each_pair's_order": {"agree": 5, "disagree": 0, "too_close_to_tell": 1}, "mean_difference": -0.482, "mean_absolute_difference_as_percent_of_the_mean_size": 3.4, "mean_absolute_difference_in_changes_between_members_as_percent_of_their_mean_size": 2.6}}}]}